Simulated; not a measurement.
{"material": "amorphous La₀.₇Nb₀.₃O₁.₈ on GaN", "family": "amorphous insulators on GaN and silicon carbide", "design": {"channel": "GaN", "host": "La", "guest": "Nb", "share": 0.3, "nitrogen": 0}, "what": "one periodic stack of amorphous La₀.₇Nb₀.₃O₁.₈ and GaN(0001), with two interfaces", "formula": "Ga120La25Nb11H18N120O74", "method": "Quenched from the melt with the learned potential PET-MAD, and partly relaxed in r²SCAN with the channel's inner planes held. The barriers use this stack's line-up, HSE06 edges for the channel, and dielectric-dependent PBE0 edges for the vibrating glass. The channel is two mirrored halves, whose backs are capped with hydrogen and face each other across a gap.", "check_against_measurements": {"summary": "Barriers for holes were compared with 18 photoemission values from three groups, mostly of simple oxides on GaN. A change of insulator within one group's values was 0.63 eV off, against 1.03 eV for predicting no change, but among the metal oxides alone it was hardly better than predicting no change. Barriers for electrons failed the same check (1.6 eV off, no better than no change), and oxynitrides, the interface's own dipole and the other properties are unchecked.", "properties": {"barrier for holes": {"bar": "missed, with an error in a change of 0.63 eV, where 0.5 was allowed and predicting no change gives 1.03", "least_change_taken_as_resolved": "0.65 eV"}}, "failed": {"barrier for electrons": "an error in a change of 1.63 eV, against a bar of 0.50 and 1.60 for predicting no change"}}, "known_limit": "Against 12 measured cases on GaN and SiC, ten of this method's conduction edges were within about 0.8 eV, as often high as low. MgO's was about 3 eV too low, and that of an oxide of Al and Ti 1.5 eV too high. So a change in the barrier for electrons between insulators was no better than predicting none.", "caveats": ["By our own rule, a cell is partly crystallised if its cations' strongest Bragg peak is over half a perfect crystal's. Glassy ones have 0.15 to 0.4 of it, and some lie between.", "The hybrid's gaps of these glasses can miss those of real films by about 2 eV either way. Silica's is 9.9 eV against a measured 8.9 (Afanas'ev and Stesmans, 2000), and MgO's barriers on GaN are 2.3 eV for holes and 0.1 for electrons, against a measured 1.2 and 2.8 (Supardan and colleagues, 2019)."], "against_photoemission": "This very pair wasn't compared. In the check's La₂O₃ on GaN, the barrier for holes is 0.97 eV below one group's measured value. This design may miss by another amount.", "quench_ps": 13.8, "partly_crystallised": false, "strongest_bragg_peak_of_the_cations": 0.249, "barriers_ev": {"electrons": 1.387, "holes": 0.839}, "r2scan_gap_at_one_k_point_ev": 2.307, "largest_force_left_ev_angstrom": 0.372, "structure_from_learned_potential": {"lattice_angstrom": [[9.567, 5.524, 0.0], [-9.567, 5.524, 0.0], [0.0, 0.0, 48.282]], "sites_fractional": [["Ga", 0.9977, 0.4997, 0.5831], ["Ga", 0.1644, 0.8308, 0.5818], ["Ga", 0.9978, 0.0016, 0.5813], ["Ga", 0.1651, 0.3317, 0.5841], ["Ga", 0.3312, 0.6662, 0.5833], ["Ga", 0.3348, 0.1662, 0.5826], ["Ga", 0.4949, 0.5015, 0.5779], ["Ga", 0.6722, 0.8392, 0.5829], ["Ga", 0.5, 0.9997, 0.5741], ["Ga", 0.6685, 0.3391, 0.5793], ["Ga", 0.835, 0.6674, 0.5798], ["Ga", 0.832, 0.1675, 0.5801], ["N", 0.166, 0.6666, 0.5687], ["N", 0.3315, 0.9981, 0.568], ["N", 0.1678, 0.1668, 0.5691], ["N", 0.3271, 0.4995, 0.5681], ["N", 0.5012, 0.8324, 0.5685], ["N", 0.4981, 0.3336, 0.5674], ["N", 0.6668, 0.6702, 0.568], ["N", 0.8331, 0.002, 0.567], ["N", 0.6651, 0.1696, 0.5674], ["N", 0.8358, 0.5022, 0.5668], ["N", 0.0011, 0.8358, 0.5684], ["N", 0.0002, 0.3333, 0.5688], ["Ga", 0.1664, 0.6662, 0.5281], ["Ga", 0.3311, 0.9997, 0.5268], ["Ga", 0.1667, 0.1674, 0.5282], ["Ga", 0.331, 0.4994, 0.5275], ["Ga", 0.5001, 0.8307, 0.5271], ["Ga", 0.4993, 0.3328, 0.527], ["Ga", 0.6673, 0.6678, 0.5273], ["Ga", 0.8334, 0.9999, 0.5271], ["Ga", 0.6683, 0.1685, 0.5262], ["Ga", 0.8349, 0.5008, 0.5269], ["Ga", 0.0004, 0.8341, 0.5275], ["Ga", 0.0012, 0.3341, 0.5281], ["N", 0.0, 0.5, 0.5141], ["N", 0.1667, 0.8333, 0.5141], ["N", 0.0, 0.0, 0.5141], ["N", 0.1667, 0.3333, 0.5141], ["N", 0.3333, 0.6667, 0.5141], ["N", 0.3333, 0.1667, 0.5141], ["N", 0.5, 0.5, 0.5141], ["N", 0.6667, 0.8333, 0.5141], ["N", 0.5, 0.0, 0.5141], ["N", 0.6667, 0.3333, 0.5141], ["N", 0.8333, 0.6667, 0.5141], ["N", 0.8333, 0.1667, 0.5141], ["Ga", 0.0, 0.5, 0.4735], ["Ga", 0.1667, 0.8333, 0.4735], ["Ga", 0.0, 0.0, 0.4735], ["Ga", 0.1667, 0.3333, 0.4735], ["Ga", 0.3333, 0.6667, 0.4735], ["Ga", 0.3333, 0.1667, 0.4735], ["Ga", 0.5, 0.5, 0.4735], ["Ga", 0.6667, 0.8333, 0.4735], ["Ga", 0.5, 0.0, 0.4735], ["Ga", 0.6667, 0.3333, 0.4735], ["Ga", 0.8333, 0.6667, 0.4735], ["Ga", 0.8333, 0.1667, 0.4735], ["N", 0.1667, 0.6667, 0.4603], ["N", 0.3333, 1.0, 0.4603], ["N", 0.1667, 0.1667, 0.4603], ["N", 0.3333, 0.5, 0.4603], ["N", 0.5, 0.8333, 0.4603], ["N", 0.5, 0.3333, 0.4603], ["N", 0.6667, 0.6667, 0.4603], ["N", 0.8333, 1.0, 0.4603], ["N", 0.6667, 0.1667, 0.4603], ["N", 0.8333, 0.5, 0.4603], ["N", 0.0, 0.8333, 0.4603], ["N", 1.0, 0.3333, 0.4603], ["Ga", 0.1667, 0.6667, 0.4197], ["Ga", 0.3333, 1.0, 0.4197], ["Ga", 0.1667, 0.1667, 0.4197], ["Ga", 0.3333, 0.5, 0.4197], ["Ga", 0.5, 0.8333, 0.4197], ["Ga", 0.5, 0.3333, 0.4197], ["Ga", 0.6667, 0.6667, 0.4197], ["Ga", 0.8333, 1.0, 0.4197], ["Ga", 0.6667, 0.1667, 0.4197], ["Ga", 0.8333, 0.5, 0.4197], ["Ga", 0.0, 0.8333, 0.4197], ["Ga", 1.0, 0.3333, 0.4197], ["N", 0.0, 0.5, 0.4065], ["N", 0.1667, 0.8333, 0.4065], ["N", 0.0, 0.0, 0.4065], ["N", 0.1667, 0.3333, 0.4065], ["N", 0.3333, 0.6667, 0.4065], ["N", 0.3333, 0.1667, 0.4065], ["N", 0.5, 0.5, 0.4065], ["N", 0.6667, 0.8333, 0.4065], ["N", 0.5, 0.0, 0.4065], ["N", 0.6667, 0.3333, 0.4065], ["N", 0.8333, 0.6667, 0.4065], ["N", 0.8333, 0.1667, 0.4065], ["Ga", 0.0, 0.5, 0.366], ["Ga", 0.1667, 0.8333, 0.366], ["Ga", 0.0, 0.0, 0.366], ["Ga", 0.1667, 0.3333, 0.366], ["Ga", 0.3333, 0.6667, 0.366], ["Ga", 0.3333, 0.1667, 0.366], ["Ga", 0.5, 0.5, 0.366], ["Ga", 0.6667, 0.8333, 0.366], ["Ga", 0.5, 0.0, 0.366], ["Ga", 0.6667, 0.3333, 0.366], ["Ga", 0.8333, 0.6667, 0.366], ["Ga", 0.8333, 0.1667, 0.366], ["N", 0.1667, 0.6667, 0.3527], ["N", 0.3333, 1.0, 0.3527], ["N", 0.1667, 0.1667, 0.3527], ["N", 0.3333, 0.5, 0.3527], ["N", 0.5, 0.8333, 0.3527], ["N", 0.5, 0.3333, 0.3527], ["N", 0.6667, 0.6667, 0.3527], ["N", 0.8333, 1.0, 0.3527], ["N", 0.6667, 0.1667, 0.3527], ["N", 0.8333, 0.5, 0.3527], ["N", 0.0, 0.8333, 0.3527], ["N", 1.0, 0.3333, 0.3527], ["H", 0.3333, 1.0, 0.3316], ["H", 0.1667, 0.1667, 0.3316], ["H", 0.3333, 0.5, 0.3316], ["H", 0.5, 0.8333, 0.3316], ["H", 0.6667, 0.6667, 0.3316], ["H", 0.6667, 0.1667, 0.3316], ["H", 0.8333, 0.5, 0.3316], ["H", 0.0, 0.8333, 0.3316], ["H", 1.0, 0.3333, 0.3316], ["Ga", 0.0101, 0.4997, 0.9999], ["Ga", 0.1609, 0.8296, 0.0], ["Ga", 0.9942, 0.998, 0.0006], ["Ga", 0.1601, 0.324, 0.9991], ["Ga", 0.334, 0.669, 0.9991], ["Ga", 0.3225, 0.1593, 0.9982], ["Ga", 0.4967, 0.4986, 0.9957], ["Ga", 0.6667, 0.8331, 0.9986], ["Ga", 0.4963, 0.9952, 0.0019], ["Ga", 0.664, 0.3288, 0.0082], ["Ga", 0.8285, 0.6558, 0.9993], ["Ga", 0.832, 0.1761, 0.0003], ["N", 0.1682, 0.6687, 0.0137], ["N", 0.3288, 0.9975, 0.0128], ["N", 0.1623, 0.1618, 0.0139], ["N", 0.3298, 0.4968, 0.0109], ["N", 0.5008, 0.8308, 0.0136], ["N", 0.495, 0.3301, 0.0116], ["N", 0.6633, 0.6621, 0.0117], ["N", 0.8298, 0.0043, 0.0127], ["N", 0.6598, 0.1606, 0.0153], ["N", 0.8362, 0.4939, 0.0134], ["N", 0.9933, 0.8276, 0.0124], ["N", 0.0013, 0.3327, 0.0141], ["Ga", 0.1676, 0.6672, 0.0539], ["Ga", 0.3325, 1.0, 0.0536], ["Ga", 0.166, 0.1663, 0.0538], ["Ga", 0.3328, 0.4996, 0.0525], ["Ga", 0.5003, 0.8322, 0.0538], ["Ga", 0.4967, 0.3333, 0.0538], ["Ga", 0.6657, 0.6659, 0.0527], ["Ga", 0.8326, 0.0004, 0.0533], ["Ga", 0.6662, 0.1641, 0.0555], ["Ga", 0.8362, 0.5015, 0.0546], ["Ga", 0.9994, 0.8329, 0.0534], ["Ga", 0.0007, 0.3333, 0.054], ["N", 0.0, 0.5, 0.067], ["N", 0.1667, 0.8333, 0.067], ["N", 0.0, 0.0, 0.067], ["N", 0.1667, 0.3333, 0.067], ["N", 0.3333, 0.6667, 0.067], ["N", 0.3333, 0.1667, 0.067], ["N", 0.5, 0.5, 0.067], ["N", 0.6667, 0.8333, 0.067], ["N", 0.5, 0.0, 0.067], ["N", 0.6667, 0.3333, 0.067], ["N", 0.8333, 0.6667, 0.067], ["N", 0.8333, 0.1667, 0.067], ["Ga", 0.0, 0.5, 0.1076], ["Ga", 0.1667, 0.8333, 0.1076], ["Ga", 0.0, 0.0, 0.1076], ["Ga", 0.1667, 0.3333, 0.1076], ["Ga", 0.3333, 0.6667, 0.1076], ["Ga", 0.3333, 0.1667, 0.1076], ["Ga", 0.5, 0.5, 0.1076], ["Ga", 0.6667, 0.8333, 0.1076], ["Ga", 0.5, 0.0, 0.1076], ["Ga", 0.6667, 0.3333, 0.1076], ["Ga", 0.8333, 0.6667, 0.1076], ["Ga", 0.8333, 0.1667, 0.1076], ["N", 0.1667, 0.6667, 0.1208], ["N", 0.3333, 1.0, 0.1208], ["N", 0.1667, 0.1667, 0.1208], ["N", 0.3333, 0.5, 0.1208], ["N", 0.5, 0.8333, 0.1208], ["N", 0.5, 0.3333, 0.1208], ["N", 0.6667, 0.6667, 0.1208], ["N", 0.8333, 1.0, 0.1208], ["N", 0.6667, 0.1667, 0.1208], ["N", 0.8333, 0.5, 0.1208], ["N", 0.0, 0.8333, 0.1208], ["N", 1.0, 0.3333, 0.1208], ["Ga", 0.1667, 0.6667, 0.1614], ["Ga", 0.3333, 1.0, 0.1614], ["Ga", 0.1667, 0.1667, 0.1614], ["Ga", 0.3333, 0.5, 0.1614], ["Ga", 0.5, 0.8333, 0.1614], ["Ga", 0.5, 0.3333, 0.1614], ["Ga", 0.6667, 0.6667, 0.1614], ["Ga", 0.8333, 1.0, 0.1614], ["Ga", 0.6667, 0.1667, 0.1614], ["Ga", 0.8333, 0.5, 0.1614], ["Ga", 0.0, 0.8333, 0.1614], ["Ga", 1.0, 0.3333, 0.1614], ["N", 0.0, 0.5, 0.1746], ["N", 0.1667, 0.8333, 0.1746], ["N", 0.0, 0.0, 0.1746], ["N", 0.1667, 0.3333, 0.1746], ["N", 0.3333, 0.6667, 0.1746], ["N", 0.3333, 0.1667, 0.1746], ["N", 0.5, 0.5, 0.1746], ["N", 0.6667, 0.8333, 0.1746], ["N", 0.5, 0.0, 0.1746], ["N", 0.6667, 0.3333, 0.1746], ["N", 0.8333, 0.6667, 0.1746], ["N", 0.8333, 0.1667, 0.1746], ["Ga", 0.0, 0.5, 0.2152], ["Ga", 0.1667, 0.8333, 0.2152], ["Ga", 0.0, 0.0, 0.2152], ["Ga", 0.1667, 0.3333, 0.2152], ["Ga", 0.3333, 0.6667, 0.2152], ["Ga", 0.3333, 0.1667, 0.2152], ["Ga", 0.5, 0.5, 0.2152], ["Ga", 0.6667, 0.8333, 0.2152], ["Ga", 0.5, 0.0, 0.2152], ["Ga", 0.6667, 0.3333, 0.2152], ["Ga", 0.8333, 0.6667, 0.2152], ["Ga", 0.8333, 0.1667, 0.2152], ["N", 0.1667, 0.6667, 0.2284], ["N", 0.3333, 1.0, 0.2284], ["N", 0.1667, 0.1667, 0.2284], ["N", 0.3333, 0.5, 0.2284], ["N", 0.5, 0.8333, 0.2284], ["N", 0.5, 0.3333, 0.2284], ["N", 0.6667, 0.6667, 0.2284], ["N", 0.8333, 1.0, 0.2284], ["N", 0.6667, 0.1667, 0.2284], ["N", 0.8333, 0.5, 0.2284], ["N", 0.0, 0.8333, 0.2284], ["N", 1.0, 0.3333, 0.2284], ["H", 0.3333, 1.0, 0.2496], ["H", 0.1667, 0.1667, 0.2496], ["H", 0.3333, 0.5, 0.2496], ["H", 0.5, 0.8333, 0.2496], ["H", 0.6667, 0.6667, 0.2496], ["H", 0.6667, 0.1667, 0.2496], ["H", 0.8333, 0.5, 0.2496], ["H", 0.0, 0.8333, 0.2496], ["H", 1.0, 0.3333, 0.2496], ["O", 0.3429, 0.6754, 0.621], ["Nb", 0.7382, 0.554, 0.8651], ["O", 0.8515, 0.6186, 0.9004], ["La", 0.6852, 0.2314, 0.6556], ["O", 0.2088, 0.6628, 0.7744], ["La", 0.963, 0.8277, 0.6564], ["O", 0.1285, 0.2894, 0.9613], ["O", 0.8414, 0.4807, 0.7896], ["O", 0.4953, 0.9881, 0.9629], ["O", 0.0763, 0.2694, 0.8597], ["O", 0.262, 0.7431, 0.669], ["O", 0.5493, 0.2356, 0.7688], ["Nb", 0.7324, 0.5793, 0.7841], ["O", 0.2938, 0.1536, 0.9606], ["O", 0.688, 0.8645, 0.6206], ["O", 0.9817, 0.9913, 0.9623], ["Nb", 0.2252, 0.4393, 0.8493], ["Nb", 0.3001, 0.899, 0.6496], ["O", 0.3569, 0.5129, 0.6743], ["O", 0.1631, 0.8361, 0.6206], ["O", 0.9955, 0.4933, 0.6204], ["O", 0.571, 0.3734, 0.6625], ["O", 0.1109, 0.8168, 0.8438], ["O", 0.0191, 0.4697, 0.9045], ["O", 0.9704, 0.9964, 0.6194], ["Nb", 0.1769, 0.9765, 0.8198], ["O", 0.4104, 0.614, 0.7308], ["O", 0.7834, 0.5608, 0.7458], ["La", 0.6165, 0.0182, 0.8149], ["O", 0.8948, 0.2239, 0.6655], ["O", 0.6871, 0.5277, 0.8245], ["O", 0.6806, 0.3659, 0.6173], ["O", 0.4948, 0.5052, 0.6173], ["O", 0.3673, 0.011, 0.9173], ["La", 0.4819, 0.2942, 0.8153], ["O", 0.3118, 0.1093, 0.8455], ["O", 0.8207, 0.6131, 0.962], ["O", 0.685, 0.8471, 0.9608], ["Nb", 0.6471, 0.512, 0.6341], ["O", 0.1161, 0.3735, 0.7031], ["La", 0.9449, 0.1401, 0.7097], ["Nb", 0.8632, 0.0578, 0.6432], ["O", 0.6957, 0.2132, 0.9031], ["O", 0.9527, 0.1565, 0.9152], ["O", 0.486, 0.4774, 0.9578], ["O", 0.6894, 0.6477, 0.6627], ["Nb", 0.0883, 0.1309, 0.9334], ["O", 0.2475, 0.269, 0.9139], ["La", 0.0497, 0.5987, 0.8121], ["Nb", 0.3075, 0.4504, 0.7123], ["La", 0.092, 0.6881, 0.8845], ["O", 0.7465, 0.949, 0.6719], ["O", 0.1286, 0.4144, 0.8071], ["Nb", 0.3188, 0.8603, 0.7735], ["O", 0.5823, 0.3989, 0.8784], ["O", 0.2561, 0.1496, 0.7917], ["O", 0.0341, 0.9671, 0.9096], ["La", 0.7117, 0.0447, 0.9354], ["O", 0.3983, 0.341, 0.7089], ["O", 0.0251, 0.0768, 0.6686], ["O", 0.8032, 0.2304, 0.9654], ["O", 0.3465, 0.1504, 0.6199], ["La", 0.0018, 0.8223, 0.7427], ["O", 0.8006, 0.0775, 0.8445], ["O", 0.1827, 0.5883, 0.8503], ["O", 0.5399, 0.4936, 0.7773], ["O", 0.6273, 0.2057, 0.8373], ["La", 0.1329, 0.4836, 0.651], ["O", 0.8257, 0.6549, 0.6185], ["La", 0.475, 0.0878, 0.8746], ["O", 0.1699, 0.8274, 0.9605], ["O", 0.1226, 0.8347, 0.7887], ["La", 0.2156, 0.4907, 0.9319], ["La", 0.8237, 0.7833, 0.9342], ["O", 0.8282, 0.7679, 0.7813], ["La", 0.8528, 0.4368, 0.9382], ["O", 0.1695, 0.3247, 0.6225], ["La", 0.7687, 0.3225, 0.7507], ["La", 0.36, 0.5602, 0.7797], ["La", 0.5198, 0.7433, 0.8774], ["La", 0.0574, 0.194, 0.7846], ["O", 0.9112, 0.7423, 0.6998], ["O", 0.0611, 0.0522, 0.74], ["O", 0.2297, 0.9891, 0.6706], ["Nb", 0.3303, 0.8618, 0.9423], ["O", 0.7244, 0.3349, 0.7036], ["O", 0.8912, 0.5178, 0.8544], ["O", 0.7965, 0.147, 0.6178], ["O", 0.028, 0.0096, 0.8228], ["O", 0.7128, 0.8877, 0.9021], ["O", 0.4964, 0.9928, 0.6473], ["La", 0.9227, 0.9962, 0.8684], ["La", 0.6707, 0.5153, 0.7037], ["O", 0.724, 0.7173, 0.8642], ["O", 0.2828, 0.9368, 0.7422], ["La", 0.337, 0.1803, 0.7461], ["O", 0.308, 0.7449, 0.9101], ["O", 0.4807, 0.8459, 0.7776], ["La", 0.5185, 0.7514, 0.6537], ["O", 0.331, 0.5137, 0.8828], ["O", 0.8803, 0.1878, 0.7556], ["O", 0.3707, 0.4519, 0.827], ["O", 0.0455, 0.5084, 0.9623], ["La", 0.8598, 0.2902, 0.8682], ["O", 0.3752, 0.9828, 0.8047], ["La", 0.2756, 0.2326, 0.6529], ["O", 0.2433, 0.3535, 0.7526], ["O", 0.3406, 0.6985, 0.961], ["O", 0.4964, 0.9076, 0.8542], ["La", 0.447, 0.3007, 0.9306]]}, "structure_after_r2scan": {"lattice_angstrom": [[9.567, 5.524, 0.0], [-9.567, 5.524, 0.0], [0.0, 0.0, 48.282]], "sites_fractional": [["Ga", 0.9999, 0.4987, 0.5843], ["Ga", 0.1647, 0.8299, 0.5819], ["Ga", 0.9994, 0.0012, 0.5817], ["Ga", 0.1663, 0.3311, 0.5848], ["Ga", 0.3328, 0.6698, 0.584], ["Ga", 0.3361, 0.1673, 0.582], ["Ga", 0.4967, 0.5029, 0.5782], ["Ga", 0.6743, 0.8395, 0.583], ["Ga", 0.5006, 0.9993, 0.5748], ["Ga", 0.6701, 0.3383, 0.5793], ["Ga", 0.8367, 0.6667, 0.58], ["Ga", 0.8332, 0.1665, 0.5808], ["N", 0.1665, 0.6656, 0.5688], ["N", 0.3322, 0.9978, 0.5679], ["N", 0.1685, 0.167, 0.5689], ["N", 0.3285, 0.5014, 0.5688], ["N", 0.5035, 0.8332, 0.5685], ["N", 0.5005, 0.3356, 0.5673], ["N", 0.669, 0.6705, 0.5679], ["N", 0.8351, 0.0021, 0.5672], ["N", 0.6665, 0.1686, 0.5675], ["N", 0.8386, 0.5017, 0.567], ["N", 0.0019, 0.8357, 0.5683], ["N", 0.0013, 0.3325, 0.5691], ["Ga", 0.1663, 0.6658, 0.5284], ["Ga", 0.3313, 0.9996, 0.527], ["Ga", 0.1665, 0.1674, 0.5283], ["Ga", 0.3309, 0.4997, 0.5281], ["Ga", 0.5003, 0.8309, 0.5274], ["Ga", 0.4997, 0.3333, 0.5271], ["Ga", 0.6677, 0.668, 0.5275], ["Ga", 0.8336, 0.0, 0.5274], ["Ga", 0.6683, 0.1682, 0.5265], ["Ga", 0.8356, 0.5009, 0.5272], ["Ga", 0.0004, 0.8341, 0.5277], ["Ga", 0.0013, 0.3342, 0.5286], ["N", 0.0, 0.5, 0.5141], ["N", 0.1667, 0.8333, 0.5141], ["N", 0.0, 0.0, 0.5141], ["N", 0.1667, 0.3333, 0.5141], ["N", 0.3333, 0.6667, 0.5141], ["N", 0.3333, 0.1667, 0.5141], ["N", 0.5, 0.5, 0.5141], ["N", 0.6667, 0.8333, 0.5141], ["N", 0.5, 0.0, 0.5141], ["N", 0.6667, 0.3333, 0.5141], ["N", 0.8333, 0.6667, 0.5141], ["N", 0.8333, 0.1667, 0.5141], ["Ga", 0.0, 0.5, 0.4735], ["Ga", 0.1667, 0.8333, 0.4735], ["Ga", 0.0, 0.0, 0.4735], ["Ga", 0.1667, 0.3333, 0.4735], ["Ga", 0.3333, 0.6667, 0.4735], ["Ga", 0.3333, 0.1667, 0.4735], ["Ga", 0.5, 0.5, 0.4735], ["Ga", 0.6667, 0.8333, 0.4735], ["Ga", 0.5, 0.0, 0.4735], ["Ga", 0.6667, 0.3333, 0.4735], ["Ga", 0.8333, 0.6667, 0.4735], ["Ga", 0.8333, 0.1667, 0.4735], ["N", 0.1667, 0.6667, 0.4603], ["N", 0.3333, 1.0, 0.4603], ["N", 0.1667, 0.1667, 0.4603], ["N", 0.3333, 0.5, 0.4603], ["N", 0.5, 0.8333, 0.4603], ["N", 0.5, 0.3333, 0.4603], ["N", 0.6667, 0.6667, 0.4603], ["N", 0.8333, 1.0, 0.4603], ["N", 0.6667, 0.1667, 0.4603], ["N", 0.8333, 0.5, 0.4603], ["N", 0.0, 0.8333, 0.4603], ["N", 1.0, 0.3333, 0.4603], ["Ga", 0.1667, 0.6667, 0.4197], ["Ga", 0.3333, 1.0, 0.4197], ["Ga", 0.1667, 0.1667, 0.4197], ["Ga", 0.3333, 0.5, 0.4197], ["Ga", 0.5, 0.8333, 0.4197], ["Ga", 0.5, 0.3333, 0.4197], ["Ga", 0.6667, 0.6667, 0.4197], ["Ga", 0.8333, 1.0, 0.4197], ["Ga", 0.6667, 0.1667, 0.4197], ["Ga", 0.8333, 0.5, 0.4197], ["Ga", 0.0, 0.8333, 0.4197], ["Ga", 1.0, 0.3333, 0.4197], ["N", 0.0, 0.5, 0.4065], ["N", 0.1667, 0.8333, 0.4065], ["N", 0.0, 0.0, 0.4065], ["N", 0.1667, 0.3333, 0.4065], ["N", 0.3333, 0.6667, 0.4065], ["N", 0.3333, 0.1667, 0.4065], ["N", 0.5, 0.5, 0.4065], ["N", 0.6667, 0.8333, 0.4065], ["N", 0.5, 0.0, 0.4065], ["N", 0.6667, 0.3333, 0.4065], ["N", 0.8333, 0.6667, 0.4065], ["N", 0.8333, 0.1667, 0.4065], ["Ga", 0.0, 0.5, 0.366], ["Ga", 0.1667, 0.8333, 0.366], ["Ga", 0.0, 0.0, 0.366], ["Ga", 0.1667, 0.3333, 0.366], ["Ga", 0.3333, 0.6667, 0.366], ["Ga", 0.3333, 0.1667, 0.366], ["Ga", 0.5, 0.5, 0.366], ["Ga", 0.6667, 0.8333, 0.366], ["Ga", 0.5, 0.0, 0.366], ["Ga", 0.6667, 0.3333, 0.366], ["Ga", 0.8333, 0.6667, 0.366], ["Ga", 0.8333, 0.1667, 0.366], ["N", 0.1667, 0.6667, 0.3527], ["N", 0.3333, 1.0, 0.3527], ["N", 0.1667, 0.1667, 0.3527], ["N", 0.3333, 0.5, 0.3527], ["N", 0.5, 0.8333, 0.3527], ["N", 0.5, 0.3333, 0.3527], ["N", 0.6667, 0.6667, 0.3527], ["N", 0.8333, 1.0, 0.3527], ["N", 0.6667, 0.1667, 0.3527], ["N", 0.8333, 0.5, 0.3527], ["N", 0.0, 0.8333, 0.3527], ["N", 1.0, 0.3333, 0.3527], ["H", 0.3333, 1.0, 0.3316], ["H", 0.1667, 0.1667, 0.3316], ["H", 0.3333, 0.5, 0.3316], ["H", 0.5, 0.8333, 0.3316], ["H", 0.6667, 0.6667, 0.3316], ["H", 0.6667, 0.1667, 0.3316], ["H", 0.8333, 0.5, 0.3316], ["H", 0.0, 0.8333, 0.3316], ["H", 1.0, 0.3333, 0.3316], ["Ga", 0.0114, 0.5019, 0.9998], ["Ga", 0.164, 0.8326, 0.9996], ["Ga", 0.9967, 0.001, 0.0004], ["Ga", 0.1631, 0.3276, 0.9988], ["Ga", 0.3361, 0.6715, 0.9984], ["Ga", 0.324, 0.162, 0.9975], ["Ga", 0.5023, 0.4989, 0.9955], ["Ga", 0.6688, 0.8355, 0.9981], ["Ga", 0.4997, 0.9972, 0.0022], ["Ga", 0.6665, 0.3293, 0.0072], ["Ga", 0.8324, 0.661, 0.9991], ["Ga", 0.8334, 0.1791, 0.0003], ["N", 0.1707, 0.6713, 0.0136], ["N", 0.3315, 0.0001, 0.0126], ["N", 0.1647, 0.1647, 0.0137], ["N", 0.3342, 0.4997, 0.0104], ["N", 0.5025, 0.8317, 0.0136], ["N", 0.4968, 0.3297, 0.0119], ["N", 0.6665, 0.665, 0.0117], ["N", 0.832, 0.0071, 0.0126], ["N", 0.662, 0.1621, 0.0158], ["N", 0.8373, 0.4965, 0.0132], ["N", 0.9974, 0.8317, 0.0126], ["N", 0.0036, 0.3351, 0.0141], ["Ga", 0.168, 0.6678, 0.0536], ["Ga", 0.3327, 0.0004, 0.0533], ["Ga", 0.1663, 0.1667, 0.0536], ["Ga", 0.3335, 0.5002, 0.0521], ["Ga", 0.5005, 0.8321, 0.0536], ["Ga", 0.497, 0.333, 0.0535], ["Ga", 0.666, 0.6663, 0.0525], ["Ga", 0.8327, 0.0008, 0.0531], ["Ga", 0.6663, 0.1645, 0.0555], ["Ga", 0.836, 0.5016, 0.0542], ["Ga", 0.9999, 0.8334, 0.0533], ["Ga", 0.001, 0.3335, 0.0539], ["N", 0.0, 0.5, 0.067], ["N", 0.1667, 0.8333, 0.067], ["N", 0.0, 0.0, 0.067], ["N", 0.1667, 0.3333, 0.067], ["N", 0.3333, 0.6667, 0.067], ["N", 0.3333, 0.1667, 0.067], ["N", 0.5, 0.5, 0.067], ["N", 0.6667, 0.8333, 0.067], ["N", 0.5, 0.0, 0.067], ["N", 0.6667, 0.3333, 0.067], ["N", 0.8333, 0.6667, 0.067], ["N", 0.8333, 0.1667, 0.067], ["Ga", 0.0, 0.5, 0.1076], ["Ga", 0.1667, 0.8333, 0.1076], ["Ga", 0.0, 0.0, 0.1076], ["Ga", 0.1667, 0.3333, 0.1076], ["Ga", 0.3333, 0.6667, 0.1076], ["Ga", 0.3333, 0.1667, 0.1076], ["Ga", 0.5, 0.5, 0.1076], ["Ga", 0.6667, 0.8333, 0.1076], ["Ga", 0.5, 0.0, 0.1076], ["Ga", 0.6667, 0.3333, 0.1076], ["Ga", 0.8333, 0.6667, 0.1076], ["Ga", 0.8333, 0.1667, 0.1076], ["N", 0.1667, 0.6667, 0.1208], ["N", 0.3333, 1.0, 0.1208], ["N", 0.1667, 0.1667, 0.1208], ["N", 0.3333, 0.5, 0.1208], ["N", 0.5, 0.8333, 0.1208], ["N", 0.5, 0.3333, 0.1208], ["N", 0.6667, 0.6667, 0.1208], ["N", 0.8333, 1.0, 0.1208], ["N", 0.6667, 0.1667, 0.1208], ["N", 0.8333, 0.5, 0.1208], ["N", 0.0, 0.8333, 0.1208], ["N", 1.0, 0.3333, 0.1208], ["Ga", 0.1667, 0.6667, 0.1614], ["Ga", 0.3333, 1.0, 0.1614], ["Ga", 0.1667, 0.1667, 0.1614], ["Ga", 0.3333, 0.5, 0.1614], ["Ga", 0.5, 0.8333, 0.1614], ["Ga", 0.5, 0.3333, 0.1614], ["Ga", 0.6667, 0.6667, 0.1614], ["Ga", 0.8333, 1.0, 0.1614], ["Ga", 0.6667, 0.1667, 0.1614], ["Ga", 0.8333, 0.5, 0.1614], ["Ga", 0.0, 0.8333, 0.1614], ["Ga", 1.0, 0.3333, 0.1614], ["N", 0.0, 0.5, 0.1746], ["N", 0.1667, 0.8333, 0.1746], ["N", 0.0, 0.0, 0.1746], ["N", 0.1667, 0.3333, 0.1746], ["N", 0.3333, 0.6667, 0.1746], ["N", 0.3333, 0.1667, 0.1746], ["N", 0.5, 0.5, 0.1746], ["N", 0.6667, 0.8333, 0.1746], ["N", 0.5, 0.0, 0.1746], ["N", 0.6667, 0.3333, 0.1746], ["N", 0.8333, 0.6667, 0.1746], ["N", 0.8333, 0.1667, 0.1746], ["Ga", 0.0, 0.5, 0.2152], ["Ga", 0.1667, 0.8333, 0.2152], ["Ga", 0.0, 0.0, 0.2152], ["Ga", 0.1667, 0.3333, 0.2152], ["Ga", 0.3333, 0.6667, 0.2152], ["Ga", 0.3333, 0.1667, 0.2152], ["Ga", 0.5, 0.5, 0.2152], ["Ga", 0.6667, 0.8333, 0.2152], ["Ga", 0.5, 0.0, 0.2152], ["Ga", 0.6667, 0.3333, 0.2152], ["Ga", 0.8333, 0.6667, 0.2152], ["Ga", 0.8333, 0.1667, 0.2152], ["N", 0.1667, 0.6667, 0.2284], ["N", 0.3333, 1.0, 0.2284], ["N", 0.1667, 0.1667, 0.2284], ["N", 0.3333, 0.5, 0.2284], ["N", 0.5, 0.8333, 0.2284], ["N", 0.5, 0.3333, 0.2284], ["N", 0.6667, 0.6667, 0.2284], ["N", 0.8333, 1.0, 0.2284], ["N", 0.6667, 0.1667, 0.2284], ["N", 0.8333, 0.5, 0.2284], ["N", 0.0, 0.8333, 0.2284], ["N", 1.0, 0.3333, 0.2284], ["H", 0.3333, 1.0, 0.2496], ["H", 0.1667, 0.1667, 0.2496], ["H", 0.3333, 0.5, 0.2496], ["H", 0.5, 0.8333, 0.2496], ["H", 0.6667, 0.6667, 0.2496], ["H", 0.6667, 0.1667, 0.2496], ["H", 0.8333, 0.5, 0.2496], ["H", 0.0, 0.8333, 0.2496], ["H", 1.0, 0.3333, 0.2496], ["O", 0.3498, 0.6994, 0.6216], ["Nb", 0.7642, 0.5831, 0.865], ["O", 0.858, 0.6275, 0.902], ["La", 0.684, 0.22, 0.656], ["O", 0.2296, 0.6807, 0.7749], ["La", 0.9711, 0.8219, 0.6571], ["O", 0.1364, 0.2993, 0.9612], ["O", 0.869, 0.4924, 0.7876], ["O", 0.5088, 0.9928, 0.9637], ["O", 0.097, 0.2903, 0.8614], ["O", 0.2472, 0.7154, 0.6709], ["O", 0.5934, 0.203, 0.771], ["Nb", 0.7342, 0.5582, 0.784], ["O", 0.2912, 0.157, 0.96], ["O", 0.6933, 0.8615, 0.6209], ["O", 0.9879, 0.9974, 0.9623], ["Nb", 0.2346, 0.465, 0.8505], ["Nb", 0.297, 0.8682, 0.6494], ["O", 0.3585, 0.4976, 0.6755], ["O", 0.162, 0.8262, 0.6202], ["O", 0.0035, 0.4869, 0.6216], ["O", 0.5682, 0.366, 0.6619], ["O", 0.1334, 0.8309, 0.8457], ["O", 0.0223, 0.4801, 0.9053], ["O", 0.9773, 0.9957, 0.6199], ["Nb", 0.197, 0.9907, 0.8219], ["O", 0.424, 0.6116, 0.7312], ["O", 0.7299, 0.5019, 0.7461], ["La", 0.6425, 0.0664, 0.8092], ["O", 0.8989, 0.2153, 0.666], ["O", 0.7096, 0.5387, 0.8253], ["O", 0.6824, 0.3597, 0.6171], ["O", 0.5015, 0.5133, 0.6173], ["O", 0.3963, 0.0385, 0.9193], ["La", 0.4823, 0.3314, 0.8298], ["O", 0.3213, 0.1119, 0.8511], ["O", 0.8381, 0.6328, 0.9619], ["O", 0.6907, 0.8525, 0.9606], ["Nb", 0.6482, 0.5053, 0.6337], ["O", 0.1221, 0.3555, 0.7053], ["La", 0.9457, 0.1236, 0.7114], ["Nb", 0.8627, 0.0476, 0.6439], ["O", 0.7029, 0.2184, 0.9032], ["O", 0.964, 0.1639, 0.9162], ["O", 0.509, 0.4711, 0.9583], ["O", 0.6955, 0.6442, 0.662], ["Nb", 0.1025, 0.1376, 0.9338], ["O", 0.2574, 0.2785, 0.9137], ["La", 0.0689, 0.6228, 0.8125], ["Nb", 0.3169, 0.4415, 0.7146], ["La", 0.0979, 0.7032, 0.8866], ["O", 0.7452, 0.9396, 0.6728], ["O", 0.1613, 0.4353, 0.8093], ["Nb", 0.3395, 0.8789, 0.7748], ["O", 0.5882, 0.4486, 0.8769], ["O", 0.2839, 0.1742, 0.798], ["O", 0.0466, 0.9769, 0.9093], ["La", 0.7228, 0.0552, 0.9343], ["O", 0.4143, 0.3392, 0.7126], ["O", 0.024, 0.063, 0.6698], ["O", 0.8006, 0.2387, 0.9662], ["O", 0.3531, 0.1596, 0.619], ["La", 0.0288, 0.8403, 0.7432], ["O", 0.8383, 0.1238, 0.8375], ["O", 0.1809, 0.6018, 0.8522], ["O", 0.5298, 0.4567, 0.7835], ["O", 0.6279, 0.2211, 0.8425], ["La", 0.1261, 0.4622, 0.654], ["O", 0.8281, 0.6481, 0.6183], ["La", 0.4743, 0.0485, 0.8732], ["O", 0.1812, 0.8413, 0.9604], ["O", 0.1378, 0.8521, 0.7902], ["La", 0.2165, 0.4957, 0.9308], ["La", 0.8307, 0.7955, 0.9334], ["O", 0.8293, 0.7436, 0.7771], ["La", 0.8559, 0.4458, 0.9386], ["O", 0.1735, 0.3217, 0.623], ["La", 0.7972, 0.3248, 0.7481], ["La", 0.3763, 0.572, 0.7806], ["La", 0.5473, 0.737, 0.8704], ["La", 0.0676, 0.1985, 0.7869], ["O", 0.92, 0.7359, 0.7016], ["O", 0.0575, 0.053, 0.7435], ["O", 0.2274, 0.9667, 0.6686], ["Nb", 0.3429, 0.8762, 0.9425], ["O", 0.7425, 0.3335, 0.7004], ["O", 0.9072, 0.5369, 0.8548], ["O", 0.799, 0.1415, 0.6183], ["O", 0.0439, 0.0188, 0.8241], ["O", 0.7191, 0.8989, 0.8997], ["O", 0.4941, 0.9767, 0.6498], ["La", 0.9402, 0.0266, 0.8678], ["La", 0.6794, 0.5099, 0.7016], ["O", 0.779, 0.7578, 0.8613], ["O", 0.3039, 0.9645, 0.7449], ["La", 0.3996, 0.2216, 0.7554], ["O", 0.3178, 0.7747, 0.9089], ["O", 0.5034, 0.8701, 0.7769], ["La", 0.5233, 0.7399, 0.654], ["O", 0.3355, 0.5375, 0.8851], ["O", 0.8907, 0.1829, 0.7585], ["O", 0.4123, 0.519, 0.8328], ["O", 0.0475, 0.514, 0.9626], ["La", 0.8612, 0.3056, 0.8674], ["O", 0.3849, 0.9876, 0.8081], ["La", 0.2744, 0.219, 0.6534], ["O", 0.2595, 0.363, 0.7554], ["O", 0.343, 0.7044, 0.9604], ["O", 0.5323, 0.9062, 0.8489], ["La", 0.4549, 0.2956, 0.9285]]}, "definitions": "The barrier for holes is the channel's valence edge less the insulator's, and that for electrons is the insulator's conduction edge less the channel's. By our own rule, the glass's valence edge passes over one filled level for every 20 anions, which in oxides usually puts it 0.2 to 0.7 eV under the highest, and with nitrogen can put it further. Its conduction edge passes over up to as many empty levels that are spread over fewer than ten atoms.", "run_times": ["r²SCAN and HSE06 on the channel's crystal (4 atoms): 11 s on 16 vCPUs (Intel Xeon).", "melt, quench and vibrations of the glass with PET-MAD, 6 runs (95 atoms): 1,487 to 1,831 s each on 4 vCPUs (AMD EPYC, Intel Xeon).", "r²SCAN relaxation of the glass in the DFT code, 6 runs (95 atoms): 283 to 873 s each on 16 vCPUs (AMD EPYC, Intel Xeon).", "levels of the glass in the DFT code, once with HSE06 and twice with dielectric-dependent PBE0, 6 runs (95 atoms): 254 to 528 s each on 16 vCPUs (AMD EPYC, Intel Xeon).", "melt and quench of the insulator on the channel with PET-MAD, 10 runs (278 atoms): 680 to 1,361 s each on 16 vCPUs (AMD EPYC, Intel Xeon).", "r²SCAN relaxation of the stack in the DFT code, 10 runs (368 atoms): 489 to 1,665 s each on 16 vCPUs (Intel Xeon)."]}